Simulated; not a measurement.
{"series": "Core levels of the products of the adsorption of HF on the metals, nitrides and oxides that meet in selective deposition", "what_changes": "the surface", "about": "These values are gathered from the members' own records, and the series may have further members that aren't given here. A pair of members is compared in the methods that have both. The methods disagree on it if two put it in opposite orders, each by more than any stated margin, and it's otherwise too close to tell if one is within that margin. Signs are counted likewise. A percentage is null where the mean size is within the margin. Agreement between methods doesn't show that they're right.", "quantities": [{"quantity": "F 1s binding energy from the Fermi level, in eV", "methods_and_checks": ["Plane-wave PAW DFT in VASP 6.6.1, as the difference of total energies with and without a core hole, corrected on a surface for the hole's periodic images. Each functional takes the same structure, which r²SCAN+rVV10 in our DFT code relaxed, mostly from a learned potential's proposal. Each element's binding energies are tied to one measured line, so the functionals' agreement on their size shows little, and it's their changes between members that test them. The runs have a frozen core, and on our test molecules r²SCAN's 2p shifts of Al, Si, P and S were on average 6 to 7% larger than all-electron PySCF's, by up to 0.6 eV, and some metals' were off by as large a share or more. A small shift whose initial- and final-state parts nearly cancel can be off by a larger one. A member with unlike atoms of an element gives the sort that its note names. Unless the quantity names an element, that atom can be of another element from one member to the next, as the one that binds comes first. Outside metals each face has its own zero, its vacuum level, so a change of binding energy between faces includes that of their potentials, and spectra wouldn't show it as it stands. Members can differ in their site and coverage, and their own records have the known errors."], "members": [{"member": "bare Mo(110)", "note": "1s of F, bonded to 3 Mo of the surface; its sort is unchecked against measurements", "r²SCAN": 684.64, "RPBE": 684.58, "PBEsol": 684.71}, {"member": "Mo(110), with half a layer of O in threefold hollows (2×1)", "note": "1s of F, bonded to 3 Mo of the surface; its sort is unchecked against measurements", "r²SCAN": 684.73, "RPBE": 684.67, "PBEsol": 684.82}, {"member": "bare W(110)", "note": "1s of F, bonded to 3 W of the surface; its sort is unchecked against measurements", "r²SCAN": 684.83, "RPBE": 684.8, "PBEsol": 684.92}, {"member": "bare TiN(100)", "note": "1s of F, bonded to Ti of the surface; its sort is unchecked against measurements", "r²SCAN": 684.0, "RPBE": 683.92, "PBEsol": 683.94}], "agreement": {"margin": 0.1, "all methods": {"on_each_member's_sign": {"agree": 4, "disagree": 0}, "on_each_pair's_order": {"agree": 4, "disagree": 0, "too_close_to_tell": 2}}, "RPBE against r²SCAN": {"on_each_member's_sign": {"agree": 4, "disagree": 0}, "on_each_pair's_order": {"agree": 4, "disagree": 0, "too_close_to_tell": 2}, "mean_difference": -0.0575, "mean_absolute_difference_as_percent_of_the_mean_size": 0.0, "mean_absolute_difference_in_changes_between_members_as_percent_of_their_mean_size": 5.8}, "PBEsol against r²SCAN": {"on_each_member's_sign": {"agree": 4, "disagree": 0}, "on_each_pair's_order": {"agree": 4, "disagree": 0, "too_close_to_tell": 2}, "mean_difference": 0.0475, "mean_absolute_difference_as_percent_of_the_mean_size": 0.0, "mean_absolute_difference_in_changes_between_members_as_percent_of_their_mean_size": 18.2}}}, {"quantity": "shift from free HF's F bonded to H, in eV", "methods_and_checks": ["Plane-wave PAW DFT in VASP 6.6.1, as the difference of total energies with and without a core hole, corrected on a surface for the hole's periodic images. Each functional takes the same structure, which r²SCAN+rVV10 in our DFT code relaxed, mostly from a learned potential's proposal. Each element's binding energies are tied to one measured line, so the functionals' agreement on their size shows little, and it's their changes between members that test them. The runs have a frozen core, and on our test molecules r²SCAN's 2p shifts of Al, Si, P and S were on average 6 to 7% larger than all-electron PySCF's, by up to 0.6 eV, and some metals' were off by as large a share or more. A small shift whose initial- and final-state parts nearly cancel can be off by a larger one. A member with unlike atoms of an element gives the sort that its note names. Unless the quantity names an element, that atom can be of another element from one member to the next, as the one that binds comes first. Outside metals each face has its own zero, its vacuum level, so a change of binding energy between faces includes that of their potentials, and spectra wouldn't show it as it stands. Members can differ in their site and coverage, and their own records have the known errors."], "members": [{"member": "bare Mo(110)", "note": "1s of F, bonded to 3 Mo of the surface; counted from free HF's F bonded to H; its sort is unchecked against measurements", "r²SCAN": -5.04, "RPBE": -5.28, "PBEsol": -4.86}, {"member": "Mo(110), with half a layer of O in threefold hollows (2×1)", "note": "1s of F, bonded to 3 Mo of the surface; counted from free HF's F bonded to H; its sort is unchecked against measurements", "r²SCAN": -4.49, "RPBE": -4.74, "PBEsol": -4.33}, {"member": "bare W(110)", "note": "1s of F, bonded to 3 W of the surface; counted from free HF's F bonded to H; its sort is unchecked against measurements", "r²SCAN": -4.56, "RPBE": -4.83, "PBEsol": -4.47}, {"member": "bare TiN(100)", "note": "1s of F, bonded to Ti of the surface; counted from free HF's F bonded to H; its sort is unchecked against measurements", "r²SCAN": -7.6, "RPBE": -7.76, "PBEsol": -7.47}, {"member": "hydroxylated monoclinic HfO₂(-111), with 2.3 terminal OH and 2.3 bridging OH per nm²", "note": "1s of F, bonded to Hf of the surface; counted from free HF's F bonded to H; its sort is unchecked against measurements", "r²SCAN": -4.84, "HSE06": -4.92, "PBEsol": -4.82}], "agreement": {"margin": 0.1, "all methods": {"on_each_member's_sign": {"agree": 5, "disagree": 0}, "on_each_pair's_order": {"agree": 8, "disagree": 0, "too_close_to_tell": 2}}, "PBEsol against r²SCAN": {"on_each_member's_sign": {"agree": 5, "disagree": 0}, "on_each_pair's_order": {"agree": 8, "disagree": 0, "too_close_to_tell": 2}, "mean_difference": 0.116, "mean_absolute_difference_as_percent_of_the_mean_size": 2.2, "mean_absolute_difference_in_changes_between_members_as_percent_of_their_mean_size": 5.8}, "RPBE against r²SCAN": {"on_each_member's_sign": {"agree": 4, "disagree": 0}, "on_each_pair's_order": {"agree": 5, "disagree": 0, "too_close_to_tell": 1}, "mean_difference": -0.23, "mean_absolute_difference_as_percent_of_the_mean_size": 4.2, "mean_absolute_difference_in_changes_between_members_as_percent_of_their_mean_size": 3.5}}}, {"quantity": "shift from the substrate's own line, of a surface atom that the species has changed, in eV", "methods_and_checks": ["Plane-wave PAW DFT in VASP 6.6.1, as the difference of total energies with and without a core hole, corrected on a surface for the hole's periodic images. Each functional takes the same structure, which r²SCAN+rVV10 in our DFT code relaxed, mostly from a learned potential's proposal. Each element's binding energies are tied to one measured line, so the functionals' agreement on their size shows little, and it's their changes between members that test them. The runs have a frozen core, and on our test molecules r²SCAN's 2p shifts of Al, Si, P and S were on average 6 to 7% larger than all-electron PySCF's, by up to 0.6 eV, and some metals' were off by as large a share or more. A small shift whose initial- and final-state parts nearly cancel can be off by a larger one. A member with unlike atoms of an element gives the sort that its note names. Unless the quantity names an element, that atom can be of another element from one member to the next, as the one that binds comes first. Outside metals each face has its own zero, its vacuum level, so a change of binding energy between faces includes that of their potentials, and spectra wouldn't show it as it stands. Members can differ in their site and coverage, and their own records have the known errors."], "members": [{"member": "bare Mo(110)", "note": "3d5/2 of surface Mo bonded to H and 10 Mo, and to F of the species; its sort is unchecked against measurements", "r²SCAN": 0.04, "RPBE": 0.01, "PBEsol": 0.01}, {"member": "Mo(110), with half a layer of O in threefold hollows (2×1)", "note": "3d5/2 of surface Mo bonded to O and 10 Mo, and to F of the species; its sort is unchecked against measurements", "r²SCAN": 0.26, "RPBE": 0.22, "PBEsol": 0.22}, {"member": "bare W(110)", "note": "4f7/2 of surface W bonded to 10 W, and to F of the species; its sort is unchecked against measurements", "r²SCAN": -0.05, "RPBE": -0.05, "PBEsol": -0.04}, {"member": "bare TiN(100)", "note": "2p3/2 of surface Ti bonded to 5 N, and to F of the species; its sort is unchecked against measurements", "r²SCAN": 0.93, "RPBE": 0.83, "PBEsol": 0.81}, {"member": "hydroxylated monoclinic HfO₂(-111), with 2.3 terminal OH and 2.3 bridging OH per nm²", "note": "4f7/2 of surface Hf bonded to 6 O, and to F of the species; its sort is unchecked against measurements", "r²SCAN": 0.15, "HSE06": 0.16, "PBEsol": 0.14}], "agreement": {"margin": 0.1, "all methods": {"on_each_member's_sign": {"agree": 3, "disagree": 0, "too_close_to_tell": 2}, "on_each_pair's_order": {"agree": 8, "disagree": 0, "too_close_to_tell": 2}}, "PBEsol against r²SCAN": {"on_each_member's_sign": {"agree": 3, "disagree": 0, "too_close_to_tell": 2}, "on_each_pair's_order": {"agree": 8, "disagree": 0, "too_close_to_tell": 2}, "mean_difference": -0.038, "mean_absolute_difference_as_percent_of_the_mean_size": 14.7, "mean_absolute_difference_in_changes_between_members_as_percent_of_their_mean_size": 13.3}, "RPBE against r²SCAN": {"on_each_member's_sign": {"agree": 2, "disagree": 0, "too_close_to_tell": 2}, "on_each_pair's_order": {"agree": 5, "disagree": 0, "too_close_to_tell": 1}, "mean_difference": -0.0425, "mean_absolute_difference_as_percent_of_the_mean_size": 13.3, "mean_absolute_difference_in_changes_between_members_as_percent_of_their_mean_size": 9.8}}}]}